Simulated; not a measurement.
{"formula": "HfIr2Si2", "space_group": "I4/mmm", "property": "plasma frequency and Fermi velocity", "method": {"name": "r²SCAN", "program": "The DFT code and BoltzTraP2 26.3.1", "known_error": "In our tests on 28 metals, its plasma frequencies missed the measured ones by 13% in the median and were mostly too high, most of all in the magnets Fe and FeSn, at 1.7 and 2.6 times the measured."}, "notes": ["BoltzTraP2 interpolated the bands from 264 irreducible k-points. The sums over the Fermi surface are at 300 K, without spin–orbit coupling. The plasma frequency is Drude's, unscreened. All electrons are taken to have one mean free path λ, which isn't calculated. Correlations that make electrons heavier are left out."], "structure": {"cell": {"a": 3.957, "c": 9.78}, "sites": [["Hf", "2a", 0, 0, 0], ["Ir", "4d", 0, 0.5, 0.25], ["Si", "4e", 0, 0, 0.3841]], "relaxed_in": "r²SCAN", "starting_structure": "a calculated one from the Open Quantum Materials Database"}, "values": {"plasma_frequency_eV": 5.22, "rms_fermi_velocity_1e5_m_per_s": 7.35, "resistivity_times_mean_free_path_1e-16_ohm_m2": 13.7, "lowest_plasma_frequency_eV": 4.6, "highest_plasma_frequency_eV": 6.28, "resistivity_times_mean_free_path_along_best_axis_1e-16_ohm_m2": 9.82, "resistivity_times_mean_free_path_along_worst_axis_1e-16_ohm_m2": 17.0}, "ground_state": {"method": "r²SCAN", "program": "dft", "energy_above_hull_meV_per_atom": 82, "magnetic_order": "none"}, "notes_on_the_results": {"notes": ["The plasma frequency is 4.60 eV in the ab plane and 6.28 along c, with a root mean square of 5.22. On their own k-mesh, these sums have 0.29 states per eV and atom at the Fermi level.", "The resistivity times λ is 17.0 × 10⁻¹⁶ Ω m² in the ab plane and 9.82 along c, with a harmonic mean of 13.7."]}, "run_times": {"this_property": ["r²SCAN single point with band energies, 3 runs (5 atoms, 576 k-points): from 12 s (bands at 100 k-points) to 24 s (bands at 320 k-points) on 4 vCPUs (Intel Xeon), summing to 52 s.", "BoltzTraP2, band interpolation and Boltzmann transport, 2 runs (5 atoms, 3 bands): 10 s (264 irreducible k-points) and 12 s (100 irreducible k-points) on 4 vCPUs (AMD EPYC).", "Together these used 4.9 vCPU-minutes."]}}